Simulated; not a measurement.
{"formula": "Ag3Bi3TiS8", "space_group": "R-3m", "property": "lattice thermal conductivity", "of": {"temperature_K": 300}, "method": {"name": "harmonic phonons by finite displacements in r²SCAN", "program": "Our DFT code for the forces and phonopy 4.13 for the interpolation, with our own scripts for the force constants and sums", "known_error": "In our tests of r²SCAN, 11 of 136 crystals with a measured structure had an imaginary mode, and in 7 crystals whose lowest mode was at 20i to 73i cm⁻¹, VASP's lay within 9 cm⁻¹ of it."}, "notes": ["Wavevectors q are in the reciprocal axes of the conventional cell.", "The vibrations are calculated without spin–orbit coupling, which can shift them with such heavy atoms.", "The remaining notes are on the crystal's structure and ground state.", "r²SCAN puts Cu's and Ag's filled d levels too high, so such a compound's gap is typically 0.6 to 1.1 eV too narrow, and can close."], "structure": {"cell": {"a": 7.88, "c": 19.103}, "sites": [["Ag", "9d", 0.5, 0, 0.5], ["Bi", "9e", 0.5, 0, 0], ["Ti", "3a", 0, 0, 0], ["S", "6c", 0, 0, 0.2455], ["S", "18h", 0.1483, 0.8517, 0.0756]], "relaxed_in": "r²SCAN", "starting_structure": "a calculated one from the Alexandria database"}, "values": {"conductivity_W_per_m_K": null}, "ground_state": {"method": "r²SCAN", "program": "our DFT code", "energy_above_hull_meV_per_atom": 30, "magnetic_order": "none"}, "notes_on_the_results": {"notes": ["No conductivity was calculated, since the Boltzmann equation needs every phonon to be real.", "There are imaginary modes at 2 of the 4 wavevectors that were calculated. The lowest calculated mode is 57i cm⁻¹ at q = (0, 0, 3/2). It has 63% of its kinetic energy on S, 24% on Bi and 13% on Ti, and moves the atoms mostly perpendicular to c. So the crystal would distort at 0 K, unless zero-point motion prevents it. Heat can make such a structure stable, which harmonic phonons can't show."]}, "run_times": {"this_property": ["Our DFT code, r²SCAN single point (15 atoms, 6×6×6 k-mesh): 30 s on 4 vCPUs (AMD EPYC).", "Our DFT code, r²SCAN single point, 49 runs: from 31 s (15 atoms, 6×6×6 k-mesh) to 88 s (30 atoms, 108 k-points) on 16 vCPUs (AMD EPYC), summing to 52 min.", "Our DFT code, r²SCAN DFPT permittivity and Born charges with their ground state (15 atoms, 5×5×5 k-mesh, 7×7×7 k-mesh for the density and further k-points of its own for the field's response): 85 s on 16 vCPUs (AMD EPYC).", "phonopy, phonon spectrum and thermal properties from given force constants (15 atoms): 2 s on 4 vCPUs (AMD EPYC).", "phonopy, phonon density of states from given force constants (15 atoms): 2 s on 4 vCPUs (AMD EPYC).", "Together these used 14 vCPU-hours."]}}